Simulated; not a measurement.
{"formula": "MnI2", "space_group": "P-3m1", "property": "refractive index and optical absorption", "method": {"name": "r²SCAN+U+rVV10 by independent particles, moved to HSE06's gap, without excitons, local fields, phonons or spin–orbit coupling", "program": "dft", "known_error": "We have no test on magnets, and in our tests on 54 other crystals with direct gaps over 1.2 eV, it missed the refractive index measured below the gap by 3% on average."}, "notes": ["In a magnet one shift for all transitions is crude, and those within an ion's own shell, which colour many such crystals, are missing. Local fields would lower the index and the absorption most for light polarised perpendicular to its layers. In our tests on four layered semiconductors, that index less the one within the layers was 0.2 to 0.6 too high, so a large birefringence may be half the real one, and a small one many times too small or of the wrong sign. If p, d or f levels of I form a band edge, spin–orbit coupling mixes them, which can brighten a weak or forbidden transition, though not one that parity forbids, and can shrink the spread between polarisations.", "Spin–orbit coupling, which is left out, narrows the band gap by an estimated 0.32 eV, and may move the onsets by as much. A solar cell's efficiency could be far from this one.", "The onsets share the error of HSE06's gap. We have no test on such magnets, and in our tests on 44 magnetic insulators of 3d metals HSE06 missed the measured gap by 0.7 eV on average.", "The remaining notes are on the crystal's structure and ground state.", "In our tests on five chlorides and bromides, the gap in r²SCAN with a U was up to 1.5 eV too narrow.", "With spin–orbit coupling a gap in r²SCAN+U+rVV10 is usually too narrow, so it needn't be nearer the real one than the gap without.", "r²SCAN+U+rVV10 can choose the wrong magnetic order, or give one to a crystal that really has none."], "values": {"refractive_index_at_long_wavelengths": 2.18, "electronic_permittivity": 4.75, "refractive_index_at_589_nm": 2.27, "refractive_index_at_589_nm_by_polarisation": {"across c": 2.29, "along c": 2.23}, "birefringence_at_long_wavelengths": 0.052, "birefringence_at_589_nm": 0.063, "abbe_number": 18, "onset_of_direct_absorption_at_1_per_μm_eV": 4.0, "onset_above_band_gap_eV": 0.74, "onset_of_direct_absorption_at_10_per_μm_eV": 4.3, "direct_absorption_at_589_nm_per_μm": 0, "efficiency_of_an_ideal_solar_cell_0.5_μm_thick_by_direct_absorption_percent": 0.2}, "structure": {"cell": {"a": 4.144, "c": 6.843}, "sites": [["Mn", "1a", 0, 0, 0], ["I", "2d", "1/3", "2/3", 0.2438]], "relaxed_in": "r²SCAN+U+rVV10 (U = 1.7 eV on Mn)", "starting_structure": "a calculated one from the Materials Project"}, "ground_state": {"method": "r²SCAN+U+rVV10", "program": "dft", "energy_above_hull_meV_per_atom": 0, "magnetic_order": "antiferromagnetic"}, "notes_on_the_results": {"notes": ["Every transition is moved up by 0.46 eV, which makes the least direct gap 3.52 eV, as in HSE06. The band gap in HSE06 is 3.27 eV, and without phonons nothing is absorbed between the two.", "The transition across r²SCAN+U+rVV10's least direct gap is forbidden or nearly so: its Kane energy 2|p|²/m is under 0.01 eV. The first transition at that point whose mean Kane energy is 1 eV or more lies 1.41 eV higher.", "Direct absorption that is under 1 per μm, but can still matter in a thick piece, begins at the least direct gap of 3.52 eV.", "Some polarisation reaches 1 per μm at 3.85 eV, and at 4.14 eV all of them do, a spread of 0.30 eV. By axis, it is first reached at 4.14 eV across c and 3.85 eV along c.", "Up to 11 eV, the mean ε₂, smoothed, has peaks of 7.8 at 5.9 eV, 8.1 at 7.7 eV and 5.2 at 9.9 eV."]}, "run_times": {"this_property": ["HSE06 single point with band energies (6 atoms, 50 k-points, bands at 3 k-points, spin-polarised): 71 s on 16 vCPUs (Intel Xeon).", "PBEsol+U single point (6 atoms, 36 k-points, spin-polarised): 9 s on 4 vCPUs (AMD EPYC).", "HSE06 single point (6 atoms, 50 k-points, spin-polarised): 33 s on 16 vCPUs (Intel Xeon).", "r²SCAN+U+rVV10 single point with independent-particle optics, 2 runs (6 atoms, 225 k-points, spin-polarised): 33 s (1 k-point for the optics, 25 empty bands) and 5.0 min (46 empty bands) on 4 vCPUs (AMD EPYC).", "Together these used 51 vCPU-minutes."]}}